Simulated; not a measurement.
{"formula": "Y3ZnTe2", "space_group": "Immm", "property": "orbital make-up of the electronic states", "method": {"name": "r²SCAN+rVV10, with Löwdin's projections of the states", "program": "our DFT code", "known_error": "In our tests on 61 crystals, our DFT code and VASP agreed within 0.05 eV on a centre and 1 point on a share nine times in ten, but another choice of orbitals often changes a share by 10 to 60% of itself, and typically moves a centre by 0.1 eV, or by 0.3 for an early metal's d and 0.7 for a metal's p."}, "notes": ["Our DFT code projects the states on free atoms' orbitals, made orthogonal by Löwdin's method, and our own script averages over energy, so counts and shares are approximate.", "A shell's centre is the mean energy of the middle 80% of its filled states, over all its element's atoms, and its marks are the means around their 10% and 90% points. Its count includes its share of the bonds, so a formally empty shell has one too.", "In our tests against measurement (in arXiv:1505.05245 and arXiv:2007.11150), r²SCAN put the d states of Zn and Cd 1.6 to 3.2 eV too high.", "Energies are from the Fermi level, and states are counted down to −17 eV. A shell may have gaps between its marks, so its centre is a mean and needn't be a level. Weight in a distant band can pull a mark far out, and the centre too.", "Densities of states are of both spins, and are converged to about 5%, except beside narrow peaks and in dips. Those at the Fermi level are averaged over about 0.1 eV, so beside a steep edge they take in its tail.", "The rest of the states lies in shells that aren't named, such as most elements' outer s, or in no orbital, as between the atoms. Most metals' empty p shells aren't projected on, so their neighbours' counts and shares take in part of that weight.", "The d shell of Y is wide enough to take in part of the neighbours' states, so its weight in the filled states and at the Fermi level can be too high.", "These states are calculated without spin–orbit coupling, which would split Te 5p."], "values": {"filled_shells": {"Y 4d": {"electrons_per_atom": 2.3, "centre_eV": -2.1, "lower_mark_eV": null, "upper_mark_eV": -0.2}, "Zn 3d": {"electrons_per_atom": 9.9, "centre_eV": -6.93, "lower_mark_eV": -7.0, "upper_mark_eV": -6.9}, "Te 5s": {"electrons_per_atom": 1.6, "centre_eV": -12.2, "lower_mark_eV": -12.6, "upper_mark_eV": -11.6}, "Te 5p": {"electrons_per_atom": 4.5, "centre_eV": -3.85, "lower_mark_eV": -5.1, "upper_mark_eV": -2.8}}, "states_at_the_fermi_level_per_eV_per_atom": 0.49, "mean_states_per_eV_per_atom_in_ranges_from_the_fermi_level": {"−1.5 to 0 eV": 0.56, "−0.3 to 0 eV": 0.65, "0 to 0.3 eV": 0.35, "0 to 1.5 eV": 0.44}, "shares_at_the_fermi_level_percent": {"Y 4d": 72, "Te 5p": 6, "the rest": 21}, "states_at_the_fermi_level_per_eV_per_atom_of_its_element": {"Y 4d": 0.7, "Zn 3d": 0.012, "Te 5s": 0.006, "Te 5p": 0.082}}, "structure": {"cell": {"a": 4.146, "b": 6.071, "c": 13.224}, "sites": [["Y", "2a", 0, 0, 0], ["Y", "4i", 0, 0, 0.347], ["Zn", "2d", 0.5, 0, 0.5], ["Te", "4j", 0.5, 0, 0.173]], "relaxed_in": "r²SCAN+rVV10", "starting_structure": "a calculated one from the Alexandria database"}, "ground_state": {"method": "r²SCAN+rVV10", "program": "our DFT code", "energy_above_hull_meV_per_atom": 52, "magnetic_order": "none"}, "notes_on_the_results": {"notes": ["Part of Y 4d lies far down, among the s bands, which pull its lower mark down to −6.8 eV, so that isn't given as a value.", "Within 1.5 eV of the Fermi level the density of states, per eV and atom and averaged over about 0.1 eV, is highest (1.59) at −0.40 eV. It stays above half of that from −0.58 to −0.23 eV. Unaveraged, it is under 0.002, as in a gap or a very light band, from about −2.13 to −1.28 eV."]}, "run_times": {"this_property": ["Our DFT code, r²SCAN+rVV10 single point with density of states (6 atoms, 9×9×9 k-mesh, 17×17×17 k-mesh for the density of states): 35 s on 16 vCPUs (AMD EPYC)."]}}